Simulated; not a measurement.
{"formula": "La3Fe2O10", "space_group": "C2/m", "property": "magnetic ground state among collinear orders", "method": {"name": "r²SCAN+U (U = 2.5 eV on Fe)", "program": "dft", "known_error": "On oxides and halides with a U in our tests, it told rightly whether a magnet has a net moment or is an antiferromagnet in 158 of 184, missed measured ordered moments by 0.3 μB on average, and gave an order to 10 of 11 that really have none. Its competing phases and elements may have used one too. Put on one zero, their energies agreed within 0.13 meV per atom in nine of ten, but about one magnetic run in fifty ended in another state."}, "notes": ["The moments are spins alone, and a site's is that within a sphere whose radius is about 0.4 of its atom's shortest bond.", "A label such as O2 counts that element's sites, in the structure's order."], "caution": "Some of these results are doubtful; see the notes after them.", "values": {"magnetic_order": "ferromagnetic", "kind_of_order_is_decided_in_this_method": true, "net_moment_μB_per_formula_unit": 7.0, "magnetisation_T": 0.42, "site_moments_μB": {"Fe": 2.55, "O2": 0.11, "O3": 0.15, "O4": 0.15}, "spin_polarisation_at_fermi_level_percent": -100, "whole_band_gap_of_the_insulating_spin_eV": 1.54, "list_of_orders": [{"order": "parallel spins", "energy_meV_per_magnetic_atom": 0}, {"order": "spins opposed in none of the Fe–Fe pairs at 2.77 Å, none at 5.33 Å and 1/4 at 5.39 Å", "energy_meV_per_magnetic_atom": 10.1}, {"order": "spins opposed in none of the Fe–Fe pairs at 2.77 Å, all at 5.33 Å and half at 5.39 Å", "energy_meV_per_magnetic_atom": 12.0}, {"order": "spins opposed in none of the Fe–Fe pairs at 2.77 Å, all at 5.33 Å and all at 5.39 Å", "energy_meV_per_magnetic_atom": 13.5}, {"order": "spins opposed in all of the Fe–Fe pairs at 2.77 Å, none at 5.33 Å and all at 5.39 Å", "energy_meV_per_magnetic_atom": 16.3}]}, "structure": {"cell": {"a": 7.715, "b": 7.734, "c": 7.117, "beta": 114.9}, "sites": [["La", "2a", 0, 0, 0], ["La", "4h", 0, 0.2504, 0.5], ["Fe", "4i", 0.3525, 0, 0.8027], ["O", "4i", 0.0954, 0, 0.7213], ["O", "4i", 0.3212, 0, 0.5332], ["O", "4i", 0.3796, 0, 0.0768], ["O", "8j", 0.1505, 0.2623, 0.224]], "relaxed_in": "r²SCAN+U (U = 2.5 eV on Fe)", "starting_structure": "a guess, made by putting other elements into another crystal's structure, and relaxing or resizing it with learned potentials"}, "ground_state": {"method": "r²SCAN+U", "program": "dft", "energy_above_hull_meV_per_atom": 134}, "notes_on_the_results": {"notes": ["By their coarse meshes of k-points, the list's energies can be several meV off.", "The polarisation is averaged over about 0.1 eV, and is negative since it favours the minority spin.", "This is the lowest state found from 19 collinear starts. The list's distances and energies, per Fe, are from rougher runs with fewer k-points, on the structure relaxed from parallel spins. With the two compared states relaxed and with the full k-points, the best other state (spins opposed in all of the pairs at 2.77 Å, all at 5.33 Å and all at 5.39 Å) lies 9.4 meV per Fe higher. The list leaves out further states, from +16.3 up.", "The electrons with a U may settle in several states, and this is the lowest that a search found in this cell.", "It is a half-metal, with its gap in the majority spin.", "The crystal comes out as a metal with its U, which suits insulators: a U favours moments, and an order of charges or orbitals that would open a gap can be missed."]}}